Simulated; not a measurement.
{"formula": "Mo2N3", "space_group": "Cm", "property": "optical response and colour of a metal", "method": {"name": "r²SCAN", "program": "dft", "known_error": "In our tests on 21 metals, its reflectance near 633 nm missed the measured one by 4 percentage points in the median, but by 19 to 28 in copper, TiN and AuAl₂, and in an earlier test by 38 in VN."}, "notes": ["The spectrum is that of independent particles, without local fields or spin–orbit coupling. The free electrons' damping isn't calculated, but taken as 0.1 eV. The transitions between bands are smeared by 0.1 eV, and their lifetimes, which would smooth peaks and dips, are left out.", "A reflectance is a flat surface's at normal incidence, and the colour is that of its mirror reflection in daylight. They and ε are means over polarisations. The film is free-standing and has that mean ε, and the sunlight is AM1.5G. The sphere is far smaller than the wavelength, and a value for a range is a mean over photon energy."], "caution": "The crystal's structure or ground state is in some doubt; see the notes after the results.", "structure": {"cell": {"a": 4.99, "b": 8.587, "c": 5.315, "beta": 108.44}, "sites": [["Mo", "2a", 0, 0, 0], ["Mo", "2a", 0.1849, 0, 0.5384], ["Mo", "4b", 0.0131, 0.3317, 0.0215], ["N", "2a", 0.5833, 0, 0.7653], ["N", "2a", 0.7721, 0, 0.2652], ["N", "4b", 0.0977, 0.1664, 0.7628], ["N", "4b", 0.2533, 0.1587, 0.263]], "relaxed_in": "r²SCAN", "starting_structure": "a guess, made by putting other elements into another crystal's structure, and relaxing or resizing it with learned potentials"}, "values": {"unscreened_plasma_energy_of_free_electrons_eV": null, "polarisation_of_plasmon_and_onset": "none, as they are those of the mean ε", "lowest_plasmon_eV": null, "interband_onset_eV": null, "reflectance_percent": {"450 nm": 43, "550 nm": 44, "633 nm": 45, "650 nm": 45}, "permittivity_at_633_nm": {"ε1": 18, "ε2": 15}, "interband_ε2": {"0.5 eV": 6.5, "0.75 eV": 6.4, "1 eV": 7.0, "1.25 eV": 10, "1.5 eV": 12, "2 eV": 15, "3 eV": 15, "5 eV": 13}, "colour_CIELAB": {"L*": 72, "a*": 1, "b*": 1, "C*": 1}, "sunlight_absorbed_by_an_opaque_piece_percent": 56, "daylight_through_a_10_nm_film_percent": 26, "width_of_hyperbolic_range_eV": 0.0, "absorption_of_a_small_sphere_in_water_um2_per_um3": {"400 to 700 nm": 7.5, "700 to 1350 nm": 2.2}, "mean_interband_ε2_from_800_to_2500_nm": 8.3}, "ground_state": {"method": "r²SCAN", "program": "dft", "energy_above_hull_meV_per_atom": 24, "magnetic_order": "none"}, "notes_on_the_results": {"notes": ["In this method it is a semimetal, whose few free carriers depend on how the Fermi level is smeared. Their plasma energy comes out about 0.8 eV (0.9 along b, 0.8 nearly perpendicular to the bc plane and 0.7 at 5° from c), which is too rough to count as a value, and the plasmon gets none either.", "Up to 8 eV, the mean ε₂ of the transitions between bands has local peaks of 15 at 3.2 eV and 16 at 4.0 eV. It is already over 1 at 0.3 eV, the lowest energy that is looked at, so no onset is given.", "At 633 nm, depending on the polarisation, the reflectance runs from 43 to 49%, a contrast of 6 points.", "The absorption of a small sphere of it in water has no strong, clear peak between 0.5 and 5 eV, but rises to 31 μm² per μm³ by 5 eV. The sphere's plasmon needs ε₁ near −3.5 and a small ε₂.", "From 5.86 eV to 7.20 eV, ε₁ is negative for one polarisation and positive for another, and that is the widest of several such stretches. But to count as hyperbolic it has to be larger in size than ε₂ in both, and no such range is 0.05 eV wide. Within that stretch it comes nearest at 6.72 eV, where ε is −2.5 + 10i along b and 3.0 + 12i nearly perpendicular to the ab plane.", "The remaining notes are on the crystal's structure and ground state.", "The ground state's bands, in r²SCAN, touch or overlap only slightly, and that functional can close a real gap."]}, "run_times": {"this_property": ["r²SCAN single point with independent-particle optics (10 atoms, 525 k-points, 57 empty bands): 27 min on 4 vCPUs (AMD EPYC)."]}}